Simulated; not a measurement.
{"formula": "Ta4Mo3Fe", "space_group": "Pmmm", "property": "plasma frequency and Fermi velocity", "method": {"name": "r²SCAN", "program": "The DFT code and BoltzTraP2 26.3.1", "known_error": "In our tests on 28 metals, its plasma frequencies missed the measured ones by 13% in the median and were mostly too high, most of all in the magnets Fe and FeSn, at 1.7 and 2.6 times the measured."}, "notes": ["BoltzTraP2 interpolated the bands from 990 irreducible k-points. The sums over the Fermi surface are at 300 K, without spin–orbit coupling. The plasma frequency is Drude's, unscreened. All electrons are taken to have one mean free path λ, which isn't calculated. Correlations that make electrons heavier are left out.", "These are the figures of the magnetic order that is given, and can change much with that order.", "The remaining notes are on the crystal's structure and ground state.", "r²SCAN puts the magnetic metals Cr, Fe and Co too low in energy beside many of their compounds, so one that has been made can seem unstable, most of all where that element is among its competing phases.", "r²SCAN can give a metal moments that are too large, or that the real one lacks, and can choose the wrong order."], "structure": {"cell": {"a": 3.198, "b": 4.499, "c": 8.962}, "sites": [["Ta", "1a", 0, 0, 0], ["Ta", "1c", 0, 0, 0.5], ["Ta", "2r", 0, 0.5, 0.2568], ["Mo", "1f", 0.5, 0.5, 0], ["Mo", "2s", 0.5, 0, 0.2557], ["Fe", "1h", 0.5, 0.5, 0.5]], "relaxed_in": "r²SCAN", "starting_structure": "a calculated one from the Alexandria database"}, "values": {"plasma_frequency_eV": 4.95, "rms_fermi_velocity_1e5_m_per_s": 5.43, "resistivity_times_mean_free_path_1e-16_ohm_m2": 11.9, "lowest_plasma_frequency_eV": 3.31, "highest_plasma_frequency_eV": 5.86, "resistivity_times_mean_free_path_along_best_axis_1e-16_ohm_m2": 8.66, "resistivity_times_mean_free_path_along_worst_axis_1e-16_ohm_m2": 23.7}, "ground_state": {"method": "r²SCAN", "program": "dft", "energy_above_hull_meV_per_atom": 29, "magnetic_order": "antiferromagnetic"}, "notes_on_the_results": {"notes": ["The plasma frequency is 5.86 eV along a, 5.31 along b and 3.31 along c, with a root mean square of 4.95. On their own k-mesh, these sums have 0.51 states per eV and atom at the Fermi level.", "The resistivity times λ is 8.66 × 10⁻¹⁶ Ω m² along a, 10.7 along b and 23.7 along c, with a harmonic mean of 11.9."]}, "run_times": {"this_property": ["r²SCAN single point with band energies, 9 runs (16 atoms, 320 k-points, spin-polarised): from 42 s (bands at 70 k-points) to 96 s (bands at 320 k-points) on 16 vCPUs (AMD EPYC), summing to 10 min.", "BoltzTraP2, band interpolation and Boltzmann transport, 4 runs (16 atoms): from 12 s (28 bands, 400 irreducible k-points) to 17 s (28 bands, 156 irreducible k-points) on 4 vCPUs (Intel Xeon), summing to 60 s.", "Together these used 2.8 vCPU-hours."]}}